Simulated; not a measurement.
{"formula": "Sr2MgF6", "space_group": "I4/mmm", "property": "Bader charges", "method": {"name": "r²SCAN, with Bader's analysis of the density", "program": "our DFT code", "known_error": "In our tests on over 100 crystals, our DFT code's and VASP's mean charges of an element differed by 0.01 e in the median, and by about 0.3 e at most, in perchlorates, where our DFT code's match a calculation with all the electrons."}, "notes": ["Sites are numbered by element in the order of the structure's list, and are given only where an element's atoms differ by 0.05 e or more.", "A Bader charge is not an oxidation state: in a salt it's usually smaller, and in an alloy it also counts how the atoms share the space.", "Our own script averages the atoms' charges, and gives any maximum of the density on a bond between two like atoms of a non-metal or metalloid to those atoms.", "The remaining notes are on the crystal's structure and ground state.", "The gap of a halide in r²SCAN is typically 25 to 35% too narrow, by our tests."], "values": {"mean_charges_e": {"Sr": 1.73, "Mg": 1.78, "F": -0.87}, "charges_of_unlike_sites_e": {"F1": -0.9, "F2": -0.84, "F3": -0.88}, "mean_basin_volumes_Å3": {"Sr": 16.8, "Mg": 4.2, "F": 13.6}}, "structure": {"cell": {"a": 3.896, "c": 15.734}, "sites": [["Sr", "4e", 0, 0, 0.3433], ["Mg", "2a", 0, 0, 0], ["F", "4c", 0, 0.5, 0], ["F", "4d", 0, 0.5, 0.25], ["F", "4e", 0, 0, 0.1225]], "relaxed_in": "r²SCAN", "starting_structure": "a calculated one from the Alexandria database"}, "ground_state": {"method": "r²SCAN", "program": "our DFT code", "energy_above_hull_meV_per_atom": 66, "magnetic_order": "none"}, "run_times": {"this_property": ["Our DFT code, r²SCAN single point with Bader charges (9 atoms, 400 k-points): 10 s on 4 vCPUs (Intel Xeon)."]}}